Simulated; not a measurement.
{"material": "Ir(111) on IrO₂(110) (rutile structure)", "family": "metal films on metallic oxides", "design": {"metal": "Ir(111)", "substrate": "IrO2(110)"}, "interface": "Ir(111) on IrO₂(110) (rutile structure)", "metal_structure": "fcc", "model": "A clean film on a clean face, at 0 K. It is strained to a common cell with at least six of its atoms to a layer, and never to a smaller one or a multiple of that, even where the two lattices match, so it usually meets the face at many different sites. The work of adhesion is the work to part them, or twice the metal's surface energy if that is less. The contact angle follows from it by the Young–Dupré equation.", "method": "r²SCAN+rVV10 with PAW at 450 eV, in the DFT code. The learned potential PET-MAD searched for the face's reconstruction and the film's placing, and DFT relaxed the lowest that it found, with the ceramic's lower half held and the film's outer layers rigid. There is no dipole correction. Each material's crystal and surface energy, and an insulator's band edges, were calculated once beforehand, and aren't among this design's timed runs.", "check_against_measurements": {"summary": "No measurement of wetting was found for these crystals, so the values are unchecked. On insulating oxides and halides, the same method's changes were 0.73 J/m² off, against 0.84 for predicting none.", "properties": {}}, "known_limit": "The work to part is the strained film's, while the metal's surface energy is the unstrained one. The contact angle, the cap on the work of adhesion and any interface energy therefore mix the two, and may be biased where the strain changes the film's area by over 5%, as it does in this cell. The size of that bias wasn't calculated. There is no Hubbard U, and no spin unless the metal is a magnet, so the oxide's metal ions at the cut face may be poorly described.", "work_of_adhesion_J_per_m2": 2.38, "work_to_part_J_per_m2": 2.38, "work_to_part_before_sides_relax_J_per_m2": 3.07, "work_to_part_by_PET_MAD_J_per_m2": 1.85, "given_back_as_sides_relax_J_per_m2": {"film": 0.25, "ceramic": 0.45}, "contact_angle_degrees": 101, "metal_surface_energy_J_per_m2": 2.91, "ceramic_surface_energy_mean_of_both_faces_J_per_m2": 2.08, "first_layer_above_highest_ceramic_atom_angstrom": 1.78, "first_layer_to_nearest_ceramic_atom": {"Ir–O": {"least_angstrom": 1.96, "mean_angstrom": 2.66, "film_atoms": 10, "film_atoms_near_the_least": 3, "near_means_within_angstrom": 0.35}, "Ir–Ir": {"least_angstrom": 2.56, "mean_angstrom": 3.17, "film_atoms": 10, "film_atoms_near_the_least": 3, "near_means_within_angstrom": 0.35}}, "in_the_top_angstrom_of_a_cell_of_the_bare_face": "1 O", "area_angstrom2": 60.0, "film_principal_strains": [-0.0107, -0.0481], "angle_as_laid_between_film_shortest_in_plane_bond_and_face_shortest_repeat_degrees": 14.1, "k_mesh": [4, 3, 1], "crystals": ["IrO₂ is indexed in P42/mnm, with a = 4.473 Å, c = 3.159 Å, as DFT relaxed it. It started from the Crystallography Open Database's entry 2101854, which PET-MAD relaxed first."], "structure_relaxed_by_PET_MAD": {"cell_angstrom": [[-6.326, 3.159, 0.0], [-6.326, -6.318, 0.0], [0.0, 0.0, 28.354]], "elements": ["O", "O", "O", "O", "O", "O", "O", "O", "O", "Ir", "Ir", "Ir", "Ir", "Ir", "Ir", "O", "O", "O", "O", "O", "O", "O", "O", "O", "O", "O", "O", "Ir", "Ir", "Ir", "Ir", "Ir", "Ir", "O", "O", "O", "O", "O", "O", "O", "O", "O", "O", "O", "O", "Ir", "Ir", "Ir", "Ir", "Ir", "Ir", "O", "O", "O", "Ir", "Ir", "Ir", "Ir", "Ir", "Ir", "Ir", "Ir", "Ir", "Ir", "Ir", "Ir", "Ir", "Ir", "Ir", "Ir", "Ir", "Ir", "Ir", "Ir", "Ir", "Ir", "Ir", "Ir", "Ir", "Ir", "Ir", "Ir", "Ir", "Ir", "Ir", "Ir", "Ir", "Ir", "Ir", "Ir", "Ir", "Ir", "Ir", "Ir"], "positions_angstrom": [[-9.486, -3.158, 5.5], [-3.16, 0.001, 5.5], [-9.486, 0.001, 5.5], [-5.11, -4.738, 6.649], [-5.11, 1.58, 6.649], [-5.11, -1.579, 6.649], [-7.527, -1.579, 6.635], [-7.527, -4.738, 6.635], [-7.527, 1.58, 6.635], [-6.318, -3.158, 6.73], [-12.644, -3.158, 6.73], [-6.318, 0.001, 6.73], [-9.482, -1.579, 6.664], [-9.482, -4.738, 6.664], [-3.156, -1.579, 6.664], [-9.482, -3.159, 7.898], [-3.156, 0.0, 7.898], [-9.482, 0.0, 7.898], [-6.364, -3.159, 8.64], [-0.038, -0.0, 8.64], [-6.364, -0.0, 8.64], [-8.279, -1.58, 9.856], [-8.279, -4.739, 9.856], [-1.953, -1.58, 9.856], [-10.699, -1.58, 9.856], [-4.373, 1.58, 9.856], [-4.373, -1.58, 9.856], [-9.489, -3.159, 9.856], [-3.163, 0.0, 9.856], [-3.163, -3.159, 9.856], [-6.326, -1.58, 9.856], [-6.326, -4.739, 9.856], [-6.326, 1.58, 9.856], [-6.32, -3.148, 11.089], [-12.623, -3.169, 11.093], [-6.317, 0.005, 11.115], [-9.489, -3.147, 11.814], [-3.188, 0.004, 11.778], [-3.16, -3.177, 11.807], [-5.11, -4.746, 13.049], [-5.126, 1.601, 13.216], [-5.114, -1.575, 13.124], [-7.513, -1.573, 13.176], [-7.54, -4.717, 12.969], [-7.536, 1.58, 13.118], [-6.312, -3.16, 13.16], [-0.02, 0.024, 13.146], [-6.318, 0.004, 13.248], [-9.465, -1.584, 13.052], [-3.17, 1.582, 12.997], [-3.162, -1.577, 12.985], [-9.394, -3.244, 14.276], [-3.144, -0.014, 14.182], [-3.197, -3.093, 14.224], [-6.202, -3.328, 15.647], [-8.701, -3.887, 16.168], [-9.302, -6.455, 16.157], [-10.717, -2.053, 16.276], [-11.247, -4.584, 16.247], [-5.555, -0.791, 16.065], [-13.037, -2.78, 15.578], [-13.741, -5.22, 16.181], [-8.032, -1.429, 16.283], [-9.971, 0.418, 16.163], [-5.102, -2.268, 18.345], [-7.612, -2.919, 18.426], [-8.244, -5.409, 18.343], [-9.541, -0.988, 18.449], [-10.171, -3.532, 18.44], [-10.788, -6.067, 18.4], [-12.067, -1.628, 18.453], [-12.707, -4.156, 18.436], [-6.986, -0.381, 18.442], [-15.228, -4.77, 18.363], [-4.037, -1.203, 20.64], [-6.568, -1.835, 20.64], [-7.2, -4.362, 20.64], [-8.465, 0.061, 20.64], [-9.098, -2.467, 20.64], [-9.73, -4.994, 20.64], [-10.996, -0.571, 20.64], [-11.628, -3.099, 20.64], [-12.261, -5.626, 20.64], [-14.159, -3.73, 20.64], [-6.146, -3.309, 22.854], [-8.676, -3.941, 22.854], [-9.309, -6.468, 22.854], [-10.574, -2.046, 22.854], [-11.207, -4.573, 22.854], [-5.513, -0.782, 22.854], [-13.104, -2.677, 22.854], [-13.737, -5.205, 22.854], [-8.044, -1.414, 22.854], [-9.941, 0.482, 22.854]]}, "structure_relaxed_by_DFT": {"cell_angstrom": [[-6.326, 3.159, 0.0], [-6.326, -6.318, 0.0], [0.0, 0.0, 28.354]], "elements": ["O", "O", "O", "O", "O", "O", "O", "O", "O", "Ir", "Ir", "Ir", "Ir", "Ir", "Ir", "O", "O", "O", "O", "O", "O", "O", "O", "O", "O", "O", "O", "Ir", "Ir", "Ir", "Ir", "Ir", "Ir", "O", "O", "O", "O", "O", "O", "O", "O", "O", "O", "O", "O", "Ir", "Ir", "Ir", "Ir", "Ir", "Ir", "O", "O", "O", "Ir", "Ir", "Ir", "Ir", "Ir", "Ir", "Ir", "Ir", "Ir", "Ir", "Ir", "Ir", "Ir", "Ir", "Ir", "Ir", "Ir", "Ir", "Ir", "Ir", "Ir", "Ir", "Ir", "Ir", "Ir", "Ir", "Ir", "Ir", "Ir", "Ir", "Ir", "Ir", "Ir", "Ir", "Ir", "Ir", "Ir", "Ir", "Ir", "Ir"], "positions_angstrom": [[-9.486, -3.158, 5.5], [-3.16, 0.001, 5.5], [-9.486, 0.001, 5.5], [-5.11, -4.738, 6.649], [-5.11, 1.58, 6.649], [-5.11, -1.579, 6.649], [-7.527, -1.579, 6.635], [-7.527, -4.738, 6.635], [-7.527, 1.58, 6.635], [-6.318, -3.158, 6.73], [-12.644, -3.158, 6.73], [-6.318, 0.001, 6.73], [-9.482, -1.579, 6.664], [-9.482, -4.738, 6.664], [-3.156, -1.579, 6.664], [-9.482, -3.159, 7.898], [-3.156, 0.0, 7.898], [-9.482, 0.0, 7.898], [-6.364, -3.159, 8.64], [-0.038, -0.0, 8.64], [-6.364, -0.0, 8.64], [-8.279, -1.58, 9.856], [-8.279, -4.739, 9.856], [-1.953, -1.58, 9.856], [-10.699, -1.58, 9.856], [-4.373, 1.58, 9.856], [-4.373, -1.58, 9.856], [-9.489, -3.159, 9.856], [-3.163, 0.0, 9.856], [-3.163, -3.159, 9.856], [-6.326, -1.58, 9.856], [-6.326, -4.739, 9.856], [-6.326, 1.58, 9.856], [-6.323, -3.154, 11.074], [-12.621, -3.167, 11.086], [-6.333, 0.005, 11.12], [-9.496, -3.142, 11.803], [-3.178, 0.008, 11.76], [-3.167, -3.182, 11.786], [-5.112, -4.741, 13.053], [-5.121, 1.604, 13.223], [-5.108, -1.587, 13.052], [-7.526, -1.585, 13.154], [-7.547, -4.715, 12.963], [-7.543, 1.594, 13.121], [-6.314, -3.163, 13.174], [-0.027, 0.031, 13.19], [-6.318, 0.0, 13.233], [-9.476, -1.58, 13.016], [-3.176, 1.583, 12.958], [-3.162, -1.576, 12.93], [-9.429, -3.227, 14.211], [-3.15, -0.019, 14.108], [-3.199, -3.088, 14.15], [-6.185, -3.298, 15.732], [-8.697, -3.911, 16.048], [-9.336, -6.463, 16.062], [-10.637, -2.064, 16.1], [-11.247, -4.574, 16.093], [-5.573, -0.767, 15.923], [-13.1, -2.709, 15.733], [-13.741, -5.223, 16.029], [-8.042, -1.421, 16.112], [-9.97, 0.445, 16.052], [-5.11, -2.252, 18.186], [-7.623, -2.891, 18.273], [-8.247, -5.404, 18.206], [-9.539, -0.992, 18.273], [-10.17, -3.52, 18.271], [-10.791, -6.049, 18.236], [-12.074, -1.608, 18.239], [-12.705, -4.138, 18.266], [-6.996, -0.358, 18.269], [-15.227, -4.775, 18.226], [-4.04, -1.189, 20.48], [-6.571, -1.821, 20.48], [-7.203, -4.348, 20.48], [-8.468, 0.075, 20.48], [-9.101, -2.452, 20.48], [-9.734, -4.98, 20.48], [-10.999, -0.557, 20.48], [-11.631, -3.084, 20.48], [-12.264, -5.612, 20.48], [-14.162, -3.716, 20.48], [-6.149, -3.295, 22.694], [-8.679, -3.927, 22.694], [-9.312, -6.454, 22.694], [-10.577, -2.031, 22.694], [-11.21, -4.559, 22.694], [-5.516, -0.768, 22.694], [-13.108, -2.663, 22.694], [-13.74, -5.19, 22.694], [-8.047, -1.399, 22.694], [-9.944, 0.496, 22.694]]}, "run_times": ["search of a film's placings with PET-MAD (94 atoms): 83 s on 16 vCPUs (AMD EPYC).", "r²SCAN+rVV10 relaxation of a slab, 5 runs (40 to 94 atoms): 22 to 247 s each on 16 vCPUs (AMD EPYC, Intel Xeon)."]}